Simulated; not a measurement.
{"formula": "Pb4FeSb6S14", "space_group": "P2_1/c", "property": "a calculation that gave no result", "of": "relaxed structure and ground state", "method": {"name": "OFR2", "program": "VASP 6.6.1", "in_general": "The crystal is relaxed with density functional theory in VASP, a plane-wave PAW code, using OFR2, a meta-GGA functional that takes the density's Laplacian in place of the orbitals' kinetic energy, with spin. DFT starts from a learned potential's guess (PET-MAD or PET-OMat) where that lies near the starting structure, and from the starting structure too where the guess goes far. A few collinear magnetic orders are tried wherever a moment survives, and the relaxation keeps the starting symmetry unless such an order lowers it. All this is at 0 K, for perfectly ordered crystals, without zero-point energy, spin–orbit coupling, a Hubbard U or long-range dispersion forces. VASP gives the energies, forces and stresses, and our own optimiser moves the atoms and the cell, with the stress corrected for the finite cutoff. In our tests 14 of 17 magnets with up to four atoms gave a result, for 4 to 38 core-hours each, and most larger ones hadn't after three hours on 16 CPUs. Its stress missed its energy's slope by enough to move the volumes of elemental H, Mn and Fe by 4 to 5%, and its forces on Zr were noisy by up to 0.08 eV/Å. Two elements that it doesn't take here converged in it to energies that seem too low by over 0.1 eV per atom, and a compound could do the same."}, "notes": ["Its times may leave out other runs that it had begun."], "structure": {"relaxed_in": null, "starting_structure": "a measured one from the Crystallography Open Database", "before_relaxation": {"space_group": "P2_1/c", "cell": {"a": 4.024, "b": 19.074, "c": 15.737, "beta": 91.89}, "sites": [["Pb", "4e", 0.0362, 0.1406, 0.1823], ["Pb", "4e", 0.0585, 0.2398, 0.4253], ["Fe", "2a", 0, 0, 0], ["Sb", "4e", 0.3814, 0.6591, 0.87], ["Sb", "4e", 0.3819, 0.5488, 0.1042], ["Sb", "4e", 0.4109, 0.0633, 0.8198], ["S", "4e", 0.0126, 0.6063, 0.5812], ["S", "4e", 0.031, 0.0038, 0.2859], ["S", "4e", 0.0452, 0.1021, 0.503], ["S", "4e", 0.077, 0.2036, 0.7243], ["S", "4e", 0.4301, 0.7309, 0.4479], ["S", "4e", 0.4492, 0.6591, 0.1826], ["S", "4e", 0.4767, 0.5437, 0.4042]]}}, "notes_on_the_results": {"notes": ["It was stopped before it finished."]}, "run_times": {"this_calculation": ["The learned potential PET-OMat, first guess at the structure, which DFT may not use (50 atoms): 16 s on 4 vCPUs (AMD EPYC).", "VASP, OFR2 single point, 2 runs (50 atoms, 6 k-points, spin-polarised, light settings): 51 to 80 min each on 16 vCPUs (AMD EPYC).", "The learned potential PET-OMat, finite-difference Hessian to precondition DFT's relaxation, 2 runs (50 atoms): 12 to 16 s each on 4 vCPUs (Intel Xeon).", "VASP, OFR2 relaxation, unfinished, 2 runs (50 atoms, spin-polarised): 5.0 h (6 k-points) and 10 h (10 k-points) on 32 vCPUs (AMD EPYC).", "Together these used 515 vCPU-hours."]}}